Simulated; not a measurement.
{"title": "ClF breaking the Si–Si dimer bond of (*Si)₂(*SiF)SiF, on Si(100)-(2×1), with one F on each dimer atom", "sort": "cleavage of a dimer bond", "process": "chemical etching, by neutral molecules or atoms in a vacuum, with no ions, light or solvent", "equation": "(*Si)₂(*SiF)SiF + ClF(g) → (*Si)₂SiF₂ + *SiClF", "notation": "A star marks an atom that is bound to the rest of the solid, a dot a dangling bond, and (g) one molecule or atom in the gas.", "surface": "Si(100)-(2×1), with one F on each dimer atom.", "molecules": ["ClF, chlorine monofluoride"], "series": [{"series": "A molecule breaks one of a surface atom's bonds (the proton's relay: none; the surface: Si(100)-(2×1), with one F on each dimer atom; the site: 1; the bond: to *SiF (a dimer bond); the atom's end groups: F; the atom's bonds to the solid: 3)", "what_changes": "the etchant", "here": "ClF"}, {"series": "A molecule breaks one of a surface atom's bonds (the etchant: ClF; the proton's relay: none; the surface: Si(100)-(2×1), with one F on each dimer atom; the site: 1; the atom's end groups: F; the atom's bonds to the solid: 3; the kind of bond: one to the solid)", "what_changes": "the bond", "here": "to *SiF (a dimer bond)"}, {"series": "A molecule breaks one of a surface atom's bonds (the etchant: ClF; the proton's relay: none; the atom's end groups: F; the atom's bonds to the solid: 3; the kind of bond: one to the solid)", "what_changes": "the surface and its site, and where an atom has unlike bonds the one that breaks", "here": "Si(100)-(2×1), with one F on each dimer atom; site 1; (*Si)₂(*SiF)SiF; bond to *SiF (a dimer bond)"}], "method": {"slab": "The slab was cut from the bulk crystal, with 7 atomic layers and an H-capped back. The lowest 2 layers and their H are held. For this record DFT relaxed all but the 32 held atoms of the slab's 80 (Si₅₆H₁₆F₈), in a periodic cell of 10.87 by 10.87 Å at 90° (1.18 nm²) that is 27.5 Å high. The cell's sides and the held atoms' places were set beforehand, with our DFT code, another plane-wave PAW code.", "dft": "Plane-wave PAW DFT in VASP 6.6.1, with a cutoff of 500 eV, a 2×2 mesh of k-points shifted from Γ by 0.5 and 0.5 of a step, Gaussian smearing of 0.01 eV and a dipole correction. Each gas is one molecule in a box, at the same cutoff. The PAW datasets are VASP's Cl_h, F_GW_new, H_GW and Si, whose projectors are applied in real space on slabs. Structures were converged on r²SCAN+rVV10's own forces, to 0.03 eV/Å unless a doubt says otherwise, by our optimiser, in which a learned potential only chooses the next point. Each energy is then a single point from a fresh start, with its total moment held at a whole number. Where a closed shell on a slab had orbitals that polarise easily, or a narrow gap, a start with opposed moments was tried too, and a triplet if that won, if the gap was narrow or, in r²SCAN+rVV10, if one atom had filled and empty levels close together. A molecule with a small gap was tried at other total moments. Other methods began from r²SCAN+rVV10's moments, and on a slab kept an open shell's total. The lowest state is given, and that search can miss a lower one. The values in HSE06-D3(BJ), rev-vdW-DF2 and RPBE are such single points on r²SCAN+rVV10's structures, and not those methods' own minima or saddles. RPBE has no dispersion term, so can put a state that dispersion binds, as it does a large adsorbed molecule, far too high. Short launches in RPBE start each run, seed its spins, and print the charges of r²SCAN+rVV10's orbitals, which they then hold still. Their energies and forces, of which VASP can warn, aren't used. HSE06's exact exchange is on VASP's coarser grid (PRECFOCK = Fast), which by an estimate puts about 1% of such cases off by 0.02 to 0.05 eV, or over 10% of a small value.", "search": "Paths were searched with the potential PET-MAD (PET-MAD-S 1.6, learned from r²SCAN without spin), with D3(BJ) added. From 1 choice of reacting atoms it relaxed 112 poses with the bonds half made, tried to climb from 16 of them to saddles, and drove the bonds from 26 other starts, and found 2 paths, repeats included. The lowest paths, if any, were then tried in DFT. Each saddle has a negative curvature in DFT, and was followed down on both sides. A lower path, or another reaction altogether, may exist. Any barrier between the gas and the path's start wasn't searched for in DFT. Beside those counts, a second search from 40 new starts, with another learned potential, offered DFT no further path. Paths that begin after some other reaction were refused. That was so for 3 of the first search's tries, so another reaction may come first. The lowest product was also sought by a second search, from new starts. Products with no other broken bond were also sought from every side of the bond. DFT also relaxed an adsorbed form that an earlier search had met on this surface, for this step or another. That gave the adsorbed complex. The searches for paths gave DFT none of this step. In a further try DFT led the etchant to the bond along 2 open lines, which PET-MAD had helped to choose. It also started again from 1 saddle of earlier searches, with the product at any like bond now counting. On a line, one of the etchant's atoms was held near points 0.2 Å apart while the rest relaxed roughly, and was then let go. Saddles were sought freely from the humps of any line that ended as asked. Of 3 starts, none gave the step's new bonds with no other change, and 3 took the etchant to another atom or bond. DFT then repeated 2 refused starts, from this try or the earlier searches, with the same step at any atom that is equivalent by symmetry now counting. The path that is given came from that try. The etchant bound at such an equivalent atom, and the structures up to there were moved to the named one by that symmetry.", "clusters": "A value “on a cluster” is the slab's in HSE06-D3(BJ), plus the named method's less HSE06-D3(BJ)'s on H12ClF3Si9, which is cut from each structure around the reacting atoms, with H on its 12 cut bonds. A gas is its own cluster. Those runs are PySCF's, all-electron and scalar-relativistic (X2C), with density fitting and no counterpoise correction. The functionals are in x2c-TZVPPall with added diffuse functions, and the VV10 and rVV10 terms are evaluated on densities that were converged without them. Whatever the cluster leaves out, such as most of a molecule's binding by dispersion, stays the hybrid's. As a test of the cut, the change from r²SCAN+rVV10 to HSE06-D3(BJ) in the barrier differs by 0.01 eV between cluster and slab, or 2% of that value. In six steps of deposition, ωB97M-V's values on a cluster lay a mean 0.07 eV (6%) from its values on the whole slab in our DFT code, mostly binding more, and 0.19 eV (25%) for one adsorption.", "zero_point_terms": "They are harmonic, from the vibrations of 10 atoms at and around the reacting bonds, with all the others held. DFT's are from central differences of 0.03 Å, which soften the turning of an X–H, so that a free H₂'s or HF's reads up to about 200i cm⁻¹. "}, "known_errors": ["Where 17 saddles from the same search were set against experiments, mostly for small molecules on silicon and metals, r²SCAN+rVV10's energy from the gas was off by 0.38 eV on average (70% of their mean size), and too low in 16. Against seven measured activation energies of eliminations from silanes, halodisilanes and germanes in the gas, r²SCAN+rVV10 with zero-point terms was off by 0.18 eV on average (8%), and missed our mark on the changes between like reactions (0.28 eV off, or about 100% of their mean size). On those molecules ωB97M-V (7%) and CCSD(T) (5%) met our marks. The highest step of one atom's removal didn't predict the measured activation energies of eight whole etches of Si and SiO₂, and missed our mark. Three of those, all by halogens or their atoms, had a stage for which no path to a stable product was found, and the other five were off by 0.8 eV on average (about 80%). These checks, and any counts of repeated searches, are from calculations in our DFT code, another code. The quickest 26 of 28 steps that were searched afresh in both codes had the same sort of outcome, though in one a search found only a part of the path. Their r²SCAN+rVV10 barriers and other energies differed by a mean 0.018 eV (under 2%), and by at most 0.05 eV but for two reaction energies (0.13 and 0.28 eV), whose searches probably found different products. The other 2 weren't compared.", "In a random 44 steps with a whole barrier, a harder search from another seed moved that by a mean 0.04 eV (3%), and lowered no highest saddle by over 0.05 eV, but in two it found only a barrier 0.3 or 0.5 eV (5 or 48%) higher. Of eight with a partial or stray path, it lowered one by 1.05 eV (75% of those barriers' mean). Of 11 with no barrier, it gave a saddle in one. ", "Energies are electronic ones, extrapolated to no smearing, with no zero-point, thermal or entropy terms and no spin–orbit coupling. They hold for this slab and coverage, and the slab's size wasn't varied for this case."], "doubts": ["In this step both of the molecule's halves form new bonds. A step in which one atom is taken and the rest escapes as a radical wasn't searched, and may be easier."], "reacting_bonds": {"mechanism_searched": "The reacting Si atom gains F, and the Si atom from which it parts gains Cl.", "site_and_mechanism": "directly", "bonds_to_form": ["Si49–F81", "Si52–Cl82"], "bonds_to_break": ["F81–Cl82", "Si49–Si52"]}, "outcome": "One saddle was found on the path. A free etchant may well be drawn to another atom first. At the saddle the atoms of one new bond are still 4.5 Å apart. The molecule's second half reaches its atom only as the structure relaxes, on a stretch where no other spin state was tried. It may well land elsewhere, or escape.", "values": [{"quantity": "barrier", "definition": "The energy of the saddle less that of the adsorbed complex. The path itself starts 0.08 eV above the latter, and no barrier between those two was calculated.", "eV": {"r²SCAN+rVV10": 0.32, "HSE06-D3(BJ)": 0.4, "rev-vdW-DF2": 0.28, "RPBE": 0.37, "ωB97M-V on a cluster": 0.47}, "agreement": "The slab's 3 methods with dispersion span 0.12 eV, or 38% of r²SCAN+rVV10's value.", "zero_point_term_to_add_eV": {"r²SCAN+rVV10": -0.01}}, {"quantity": "saddle's energy from the gas", "definition": "The energy of the saddle less that of the reactants apart. It's negative where the saddle lies below the gas's level.", "eV": {"r²SCAN+rVV10": 0.0, "HSE06-D3(BJ)": 0.17, "rev-vdW-DF2": 0.02, "RPBE": 0.56, "ωB97M-V on a cluster": 0.24}, "agreement": "The slab's 3 methods with dispersion span 0.17 eV.", "zero_point_term_to_add_eV": {"r²SCAN+rVV10": 0.01}}, {"quantity": "reverse barrier", "definition": "The energy of the saddle less that of the path's end.", "eV": {"r²SCAN+rVV10": 5.65, "HSE06-D3(BJ)": 5.53, "rev-vdW-DF2": 5.17, "RPBE": 4.93, "ωB97M-V on a cluster": 5.78}, "agreement": "The slab's 3 methods with dispersion span 0.48 eV, or 8% of r²SCAN+rVV10's value.", "zero_point_term_to_add_eV": {"r²SCAN+rVV10": -0.06}}, {"quantity": "largest rise", "definition": "Each method's own largest rise from one state to a later one, between the reactants and the products, among the states that it calculated. In r²SCAN+rVV10 it's from the adsorbed complex to the saddle.", "eV": {"r²SCAN+rVV10": 0.32, "HSE06-D3(BJ)": 0.4, "rev-vdW-DF2": 0.28, "RPBE": 0.56, "ωB97M-V on a cluster": 0.47}, "agreement": "The slab's 3 methods with dispersion span 0.12 eV, or 38% of r²SCAN+rVV10's value.", "zero_point_term_to_add_eV": {"r²SCAN+rVV10": -0.01}}, {"quantity": "adsorption energy", "definition": "The energy of the adsorbed complex less that of the reactants apart. It's negative where the gas binds, before it reacts. Only places near the reacting sites were searched.", "eV": {"r²SCAN+rVV10": -0.32, "HSE06-D3(BJ)": -0.23, "rev-vdW-DF2": -0.26, "RPBE": 0.18, "ωB97M-V on a cluster": -0.24}, "agreement": "The slab's 3 methods with dispersion agree on the sign, and span 0.09 eV, or 28% of r²SCAN+rVV10's value. RPBE, without dispersion, has the opposite sign to r²SCAN+rVV10.", "zero_point_term_to_add_eV": {"r²SCAN+rVV10": 0.02}}, {"quantity": "reaction energy", "definition": "The energy of the path's end less that of the reactants apart. It's negative where the step releases energy. The product is the minimum in which this path ends, and may not be the lowest.", "eV": {"r²SCAN+rVV10": -5.64, "HSE06-D3(BJ)": -5.36, "rev-vdW-DF2": -5.14, "RPBE": -4.38, "ωB97M-V on a cluster": -5.55}, "agreement": "The slab's 3 methods with dispersion agree on the sign, and span 0.50 eV, or 9% of r²SCAN+rVV10's value. RPBE, without dispersion, has the same sign as r²SCAN+rVV10.", "zero_point_term_to_add_eV": {"r²SCAN+rVV10": 0.07}}], "rate_constants": {"about": "log₁₀ of rates in s⁻¹ over one saddle at one site, by harmonic transition-state theory. Each takes its method's energies, and r²SCAN+rVV10's quantum vibrations of the atoms that the zero-point terms cover, with those under 50 cm⁻¹ raised to that. The spread is that of the methods with dispersion. It isn't the whole error, since tunnelling, other paths, anharmonic motion and the other atoms' entropy are left out. None is given where a barrier is too low for the theory, or from a molecule that the method binds by under 3kT. They haven't been checked against measurements, and aren't rates of growth or etching.", "tables": [{"of": "From the gas over the saddle. It's for a free site and an ideal gas at 1 Torr, and holds while adsorbed molecules mostly desorb again. None is given where they would mostly fill the site.", "rates": [{"celsius": 25, "log10_per_second": {"r²SCAN+rVV10": 1.8, "HSE06-D3(BJ)": -1.1, "rev-vdW-DF2": 1.5, "RPBE": -7.6, "ωB97M-V on a cluster": -2.1}, "spread_in_decades": 3.9}, {"celsius": 250, "log10_per_second": {"r²SCAN+rVV10": 2.1, "HSE06-D3(BJ)": 0.5, "rev-vdW-DF2": 2.0, "RPBE": -3.2, "ωB97M-V on a cluster": -0.1}, "spread_in_decades": 2.2}, {"celsius": 600, "log10_per_second": {"r²SCAN+rVV10": 2.4, "HSE06-D3(BJ)": 1.5, "rev-vdW-DF2": 2.3, "RPBE": -0.7, "ωB97M-V on a cluster": 1.1}, "spread_in_decades": 1.3}]}, {"of": "From the adsorbed complex over the saddle. The molecule can desorb instead, so this doesn't rank gases by how readily they react.", "rates": [{"celsius": 25, "log10_per_second": {"r²SCAN+rVV10": 7.0, "HSE06-D3(BJ)": 5.7, "rev-vdW-DF2": 7.6, "RPBE": null, "ωB97M-V on a cluster": 4.4}, "spread_in_decades": 3.2}, {"celsius": 250, "log10_per_second": {"r²SCAN+rVV10": 9.2, "HSE06-D3(BJ)": 8.5, "rev-vdW-DF2": 9.6, "RPBE": null, "ωB97M-V on a cluster": 7.8}, "spread_in_decades": 1.8}, {"celsius": 600, "log10_per_second": {"r²SCAN+rVV10": 10.5, "HSE06-D3(BJ)": null, "rev-vdW-DF2": 10.7, "RPBE": null, "ωB97M-V on a cluster": null}}]}, {"of": "Backwards from the path's end over the saddle.", "rates": [{"celsius": 25, "log10_per_second": {"r²SCAN+rVV10": -81.5, "HSE06-D3(BJ)": -79.6, "rev-vdW-DF2": -73.4, "RPBE": -69.4, "ωB97M-V on a cluster": -83.8}, "spread_in_decades": 10.4}, {"celsius": 250, "log10_per_second": {"r²SCAN+rVV10": -40.6, "HSE06-D3(BJ)": -39.6, "rev-vdW-DF2": -36.0, "RPBE": -33.8, "ωB97M-V on a cluster": -42.0}, "spread_in_decades": 6.0}, {"celsius": 600, "log10_per_second": {"r²SCAN+rVV10": -18.9, "HSE06-D3(BJ)": -18.3, "rev-vdW-DF2": -16.1, "RPBE": -14.8, "ωB97M-V on a cluster": -19.7}, "spread_in_decades": 3.6}]}]}, "notes": ["A separate search over sites and conformers found no product of this equation alone that lies more than 0.05 eV below this path's."], "states": {"about": "All of these are r²SCAN+rVV10's, unless a key names another method. An atom's number is its place in the cell, and a bonded neighbour is any atom within about 1.3 times the sum of the covalent radii, which at a saddle can be a mere contact. Energies count from the surface before the step, with any arriving gas far away. An imaginary wavenumber is from DFT's curvature along a direction that the optimiser's model gave, so its size is roughly a lower limit. A slab's gap and edges are those of the whole thin slab at its k-points, surface states and underside included, so they aren't the material's own. Those points omit Γ, so they can overstate even the slab's gap, and serve only to compare states. Where a molecule has no bound empty level, its LUMO is a state of its box. The dipole is the whole cell's, and is positive where its positive end is on top. Bader's charges are left out where their basins were doubtful, and on a slab with covalent bonds between like atoms, where their signs can mislead. Hirshfeld's are on another scale, and are usually several times smaller. ", "in_order": [{"state": "the surface before the step", "is": "a minimum", "lengths_Å": {"Si49–Si52": 2.42}, "bonded_neighbours_Å": {"Si49": "F73 1.60, Si41 2.35, Si48 2.35, Si52 2.42", "Si52": "F76 1.60, Si44 2.35, Si43 2.35, Si49 2.42"}, "hirshfeld_charges_e": {"Si49": 0.19, "Si52": 0.19}, "gap_eV": {"r²SCAN+rVV10": 1.43, "HSE06-D3(BJ)": 1.88}, "band_edges_from_the_vacuum_eV": {"r²SCAN+rVV10": {"highest_filled": -6.77, "lowest_empty": -5.34}, "HSE06-D3(BJ)": {"highest_filled": -7.13, "lowest_empty": -5.25}}, "dipole_e_Å": -1.02}, {"state": "the arriving gas", "is": "a molecule of ClF", "lengths_Å": {"F81–Cl82": 1.63}, "bonded_neighbours_Å": {"F81": "Cl82 1.63", "Cl82": "F81 1.63"}, "hirshfeld_charges_e": {"F81": -0.09, "Cl82": 0.09}, "homo_lumo_gap_eV": {"r²SCAN+rVV10": 3.91, "HSE06-D3(BJ)": 5.49}}, {"state": "the adsorbed complex", "is": "a minimum off the path, the lowest that was found with the gas whole, which may lie at another site", "energy_eV": -0.32, "lengths_Å": {"F81–Cl82": 1.65, "F81–Si41": 3.16, "F81–Si46": 3.16}, "bonded_neighbours_Å": {"Si41": "Si49 2.35, Si50 2.35, Si37 2.36, Si34 2.37", "Si46": "Si51 2.35, Si54 2.35, Si35 2.36, Si34 2.37", "F81": "Cl82 1.65", "Cl82": "F81 1.65"}, "hirshfeld_charges_e": {"Si41": -0.02, "Si46": -0.02, "F81": -0.06, "Cl82": 0.14}, "gap_eV": {"r²SCAN+rVV10": 1.41, "HSE06-D3(BJ)": 1.88}, "dipole_e_Å": -0.82}, {"state": "the path's start", "is": "a minimum", "energy_eV": -0.24, "lengths_Å": {"Si49–F81": 4.7, "Si52–Cl82": 3.49, "F81–Cl82": 1.63, "Si49–Si52": 2.43}}, {"state": "the saddle", "is": "a saddle", "energy_eV": 0.0, "lengths_Å": {"Si49–F81": 4.53, "Si52–Cl82": 3.01, "F81–Cl82": 1.66, "Si49–Si52": 2.54}, "angles_deg": {"Cl82–F81–Si49": 18, "Si52–Si49–F81": 75, "F81–Cl82–Si52": 158, "Si49–Si52–Cl82": 65}, "bonded_neighbours_Å": {"Si49": "F73 1.60, Si41 2.36, Si48 2.36, Si52 2.54", "Si52": "F76 1.60, Si44 2.36, Si43 2.36, Si49 2.54", "F81": "Cl82 1.66", "Cl82": "F81 1.66"}, "hirshfeld_charges_e": {"Si49": 0.18, "Si52": 0.18, "F81": -0.09, "Cl82": 0.14}, "gap_eV": {"r²SCAN+rVV10": 1.21, "HSE06-D3(BJ)": 1.8}, "dipole_e_Å": -1.06}, {"state": "the path's end", "is": "a minimum", "energy_eV": -5.64, "lengths_Å": {"Si49–F81": 1.58, "Si52–Cl82": 2.02, "F81–Cl82": 2.86, "Si49–Si52": 4.31}, "bonded_neighbours_Å": {"Si49": "F81 1.58, F73 1.61, Si41 2.34, Si48 2.34", "Si52": "F76 1.61, Cl82 2.02, Si43 2.35, Si44 2.35", "F81": "Si49 1.58", "Cl82": "Si52 2.02"}, "hirshfeld_charges_e": {"Si49": 0.33, "Si52": 0.26, "F81": -0.18, "Cl82": -0.05}, "gap_eV": {"r²SCAN+rVV10": 1.45, "HSE06-D3(BJ)": 1.91}, "dipole_e_Å": -0.94}]}, "structures": {"about": "Positions in Å of the reacting groups and the atoms that hold them, with the vacuum along +z. The minima and saddles are r²SCAN+rVV10's. The slab is periodic in its plane, so two bonded atoms may be printed a cell apart.", "the path's start": "Si41 4.14 6.74 13.70; Si43 4.02 1.41 13.75; Si44 6.74 4.14 13.71; Si48 1.42 4.02 13.74; Si49 3.22 4.96 14.93; Si52 4.93 3.24 14.92; F73 2.82 5.44 16.40; F76 5.38 2.86 16.43; F81 1.88 2.62 18.78; Cl82 3.29 2.67 17.95", "the saddle": "Si41 4.16 6.72 13.68; Si43 4.01 1.41 13.78; Si44 6.72 4.16 13.68; Si48 1.41 4.02 13.78; Si49 3.20 5.00 14.98; Si52 4.99 3.20 14.97; F73 2.77 5.74 16.33; F76 5.71 2.77 16.34; F81 2.13 2.27 18.43; Cl82 2.90 2.92 17.12", "the path's end": "Si41 4.14 6.79 13.71; Si43 4.01 1.38 13.73; Si44 6.77 4.14 13.73; Si48 1.37 4.01 13.71; Si49 2.57 5.60 14.96; Si52 5.61 2.54 15.00; F73 1.47 6.70 15.38; F76 6.74 1.41 15.23; F81 3.11 5.06 16.35; Cl82 5.09 3.06 16.89"}, "run_times": ["search for the step's paths with the learned potential PET-MAD and D3(BJ), 2 runs (82 atoms): 588 to 4,062 s each on 16 vCPUs (AMD EPYC).", "starts for a second search with the learned potential PET-MAD and D3(BJ), 2 runs (82 atoms): 244 to 285 s each on 8 vCPUs (AMD EPYC).", "searches for saddles and their ends with a learned potential, and not DFT, 2 runs (82 atoms): 57 to 84 s each on one shared H100.", "search for the lowest product with the learned potential PET-MAD and D3(BJ) (82 atoms): 203 s on 16 vCPUs (AMD EPYC).", "search for open lines to the bond with the learned potential PET-MAD and D3(BJ) (82 atoms): 377 s on 16 vCPUs (AMD EPYC).", "first guesses at the step's saddles with the learned potential PET-MAD and D3(BJ) (82 atoms): 209 s on 16 vCPUs (Intel Xeon).", "relaxations with a learned potential, and not DFT (82 atoms): 23 s on one shared H100.", "checks of the proposed structures with the learned potential PET-MAD and D3(BJ) (82 atoms): 18 s on 8 vCPUs (AMD EPYC).", "search for an intact product with the learned potential PET-MAD and D3(BJ) (82 atoms): 349 s on 16 vCPUs (AMD EPYC).", "single points of a molecule or a capped cluster in HSE06-D3(BJ), ωB97M-V, r²SCAN+rVV10, in a triple-zeta basis, in PySCF, 4 runs (23 to 25 atoms): 218 to 293 s each on 16 vCPUs (AMD EPYC, Intel Xeon).", "single points of a molecule or a capped cluster in HSE06-D3(BJ), ωB97M-V, r²SCAN+rVV10, in a triple-zeta basis, in PySCF (2 atoms): 13 s on 8 vCPUs (AMD EPYC)."]}